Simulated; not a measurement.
{"formula": "BiSb2As", "space_group": "R3m", "property": "optical response and colour of a metal", "method": {"name": "r²SCAN+rVV10", "program": "dft", "known_error": "In our tests on 21 metals, its reflectance near 633 nm missed the measured one by 4 percentage points in the median, but by 19 to 28 in copper, TiN and AuAl₂, and in an earlier test by 38 in VN."}, "notes": ["The spectrum is that of independent particles, without local fields or spin–orbit coupling. The free electrons' damping isn't calculated, but taken as 0.1 eV. The transitions between bands are smeared by 0.1 eV, and their lifetimes, which would smooth peaks and dips, are left out.", "A reflectance is a flat surface's at normal incidence, and the colour is that of its mirror reflection in daylight. They and ε are means over polarisations. The film is free-standing and has that mean ε, and the sunlight is AM1.5G. The sphere is far smaller than the wavelength, and a value for a range is a mean over photon energy.", "Local fields would change ε most for light polarised perpendicular to its layers.", "The lowest plasmon is taken as the first energy at which ε₁ rises through zero with an ε₂ under 2, or under 5 if that zero is sharp. The strongest peak of energy loss can lie far higher. Over 8 eV ε₁ often grazes zero, so the plasmon can be many eV wide, and another zero could have counted. Its energy hasn't been tested against measurement."], "structure": {"cell": {"a": 4.134, "c": 24.979}, "sites": [["Bi", "3a", 0, 0, 0], ["Sb", "3a", 0, 0, 0.2111], ["Sb", "3a", 0, 0, 0.4015], ["As", "3a", 0, 0, 0.8227]], "relaxed_in": "r²SCAN+rVV10", "starting_structure": "a calculated one from the Alexandria database"}, "values": {"unscreened_plasma_energy_of_free_electrons_eV": 2.28, "least_unscreened_plasma_energy_over_polarisations_eV": 1.93, "polarisation_of_plasmon_and_onset": "across c", "lowest_plasmon_eV": 15.39, "interband_onset_eV": null, "reflectance_percent": {"450 nm": 65, "550 nm": 60, "633 nm": 55, "650 nm": 55}, "permittivity_at_633_nm": {"ε1": 19, "ε2": 30}, "interband_ε2": {"0.5 eV": 6.3, "0.75 eV": 20, "1 eV": 23, "1.25 eV": 23, "1.5 eV": 22, "2 eV": 31, "3 eV": 24, "5 eV": 5.1}, "colour_CIELAB": {"L*": 81, "a*": -2, "b*": -5, "C*": 5}, "sunlight_absorbed_by_an_opaque_piece_percent": 44, "daylight_through_a_10_nm_film_percent": 11, "width_of_hyperbolic_range_eV": 0.0, "absorption_of_a_small_sphere_in_water_um2_per_um3": {"400 to 700 nm": 7.1, "700 to 1350 nm": 2.8}, "mean_interband_ε2_from_800_to_2500_nm": 20}, "ground_state": {"method": "r²SCAN+rVV10", "program": "dft", "energy_above_hull_meV_per_atom": 76, "magnetic_order": "none"}, "notes_on_the_results": {"notes": ["The free electrons' plasma energy is 2.28 eV (2.4 across c and 1.9 along c). The plasmon is given for light polarised across c, where the crystal conducts best. That polarisation's ε₁ first rises through zero at 0.36 eV, but with an ε₂ of 15 that is too damped to count as a plasmon. The lowest zero that is sharp, or has little loss, is the plasmon at 15.39 eV.", "Up to 8 eV, the mean ε₂ of the transitions between bands has local peaks of 38 at 2.4 eV and 4.1 at 6.6 eV. For light polarised across c, the ε₂ of the transitions between bands is already over 1 at 0.3 eV, the lowest energy that is looked at, so no onset is given. A clear window, in which it stays under 1 just above the plasmon, is looked for only where the plasmon lies under 5 eV.", "At 633 nm, by axis, ε is 19 + 37i across c and 21 + 17i along c. Depending on the polarisation, it reflects 59% across c and 48% along c, a contrast of 11 points.", "The absorption of a small sphere of it in water has no strong, clear peak between 0.5 and 5 eV, but rises to 83 μm² per μm³ by 5 eV. The sphere's plasmon needs ε₁ near −3.5 and a small ε₂.", "From 2.44 eV to 2.75 eV, ε₁ is negative for one polarisation and positive for another. But to count as hyperbolic it has to be larger in size than ε₂ in both, and no such range is 0.05 eV wide. Within that stretch it comes nearest at 2.64 eV, where ε is −5.3 + 35i across c and 5.4 + 37i along c."]}, "run_times": {"this_property": ["r²SCAN+rVV10 single point with independent-particle optics (4 atoms, 578 k-points, 289-point k-mesh for the optics, 65 bands, k·p interpolation between the k-points): 50 s on 4 vCPUs (AMD EPYC)."]}}